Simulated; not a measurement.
{"title": "Cl* + H* → HCl(g), at neighbouring atoms of two dimers in one row (Si–Cl and Si–H) on Si(001)-2×1, strained by −3.0% in its plane", "sort": "recombinative desorption", "process": "epitaxy on Si from the vapour, or its doping, pretreatment or contamination", "equation": "Cl* + H* → HCl(g)", "surface": "Si(001)-2×1, strained by −3.0% in its plane: rows of dimers, eight to a cell. It is clean but for the reacting site. The site is neighbouring atoms of two dimers in one row (Si and Si), of which the first bears Cl and the second H. In the equation, * marks a group on the surface.", "series": [{"series": "recombinative desorption, as the strain changes (reaction: Cl* + H* → HCl(g); crystal: Si; face: (001)-2×1; cover of the other sites: none; at neighbouring atoms of two dimers in one row (Si–Cl and Si–H))", "what_changes": "the strain", "here": "strained by −3.0% in its plane"}, {"series": "recombinative desorption, as the reaction changes (crystal: Si; face: (001)-2×1; cover of the other sites: none; site: neighbouring atoms of two dimers in one row; strain: strained by −3.0% in its plane)", "what_changes": "the reaction", "here": "Cl* + H* → HCl(g), at neighbouring atoms of two dimers in one row (Si–Cl and Si–H)"}, {"series": "recombinative desorption, as the site changes (reaction: Cl* + H* → HCl(g); crystal: Si; face: (001)-2×1; cover of the other sites: none; strain: strained by −3.0% in its plane)", "what_changes": "the site", "here": "at neighbouring atoms of two dimers in one row (Si–Cl and Si–H)"}, {"series": "recombinative desorption, as the crystal changes (reaction: Cl* + H* → HCl(g); face: (001)-2×1; cover of the other sites: none; site: neighbouring atoms of two dimers in one row; strain: strained by −3.0% in its plane)", "what_changes": "the crystal", "here": "Si, at neighbouring atoms of two dimers in one row (Si–Cl and Si–H)"}, {"series": "recombinative desorption, as the cover of the other sites changes (reaction: Cl* + H* → HCl(g); crystal: Si; face: (001)-2×1; strain: strained by −3.0% in its plane; at neighbouring atoms of two dimers in one row (Si–Cl and Si–H))", "what_changes": "the cover of the other sites", "here": "none"}], "method": {"slab": "The slab has 7 atomic layers, and was built, before its strain, at the bulk's r²SCAN+rVV10 lattice constants. Its lowest two layers are held, as is the underside's ending of H. The top's reconstruction and cover were chosen, and weren't tested against others. For this record DFT relaxed all but the 64 held atoms of the slab's 146 (Si₁₁₂H₃₃Cl), in a periodic cell of 14.91 by 14.91 Å at 90° (2.22 nm²) that is 25 Å high.", "dft": "Plane-wave PAW DFT in our DFT code, with a cutoff of 510 eV (around which the plane waves fade out), the single k-point (0.25, 0.25), Gaussian smearing of 0.02 eV and a dipole correction. Each gas is one molecule in a box, at the same cutoff. Structures were converged on r²SCAN+rVV10's own forces, to 0.03 eV/Å unless a doubt says otherwise, by our optimiser, in which a learned potential only chooses the next point. Each energy is then a single point with a search for lower electronic states, magnetic ones included. The values in HSE06-D3(BJ), rev-vdW-DF2 and RPBE are such single points on r²SCAN+rVV10's structures, and not those methods' own minima or saddles. RPBE has no dispersion term, so can put a state that dispersion binds, as it does a large adsorbed molecule, far too high.", "search": "Paths were searched with the potential PET-MAD (PET-MAD-S 1.6, learned from r²SCAN without spin), with D3(BJ) added. From 1 choice of reacting atoms it relaxed 80 poses with the bonds half made, tried to climb from 1 of them to saddles, and drove the bonds from 10 other starts, and found 10 paths, repeats included. One of the lowest paths was then tried in DFT. A lower path, or another reaction altogether, may exist.", "zero_point_terms": "They are harmonic, from the vibrations of 9 atoms at and around the reacting bonds, with all the others held. Each is for r²SCAN+rVV10's own states, and needn't suit a method whose value is between others."}, "known_errors": ["This sort of step missed our check against measurements. Against 6 measured barriers to the desorption of H₂ from Si, Ge and diamond, and of HCl and HBr from Ge, with zero-point terms added and the lowest of our mechanisms for each, r²SCAN+rVV10 was off by 0.33 eV on average (15% of their mean size), and too high in 4. On the same structures the error was 0.34 eV (15%) in HSE06-D3(BJ), 0.43 eV (19%) in rev-vdW-DF2, 0.49 eV (21%) in RPBE. Of 8 differences over 0.3 eV between those cases, r²SCAN+rVV10 had the right sign in 8, and was off by 0.63 eV (39%) on average. Most of the references rest on desorption peaks with an assumed prefactor, and are uncertain by about 15%. The largest misses, on diamond, are each for one mechanism. ", "In 94 random steps of this kind, a second search with two to four times the tries found a path more than 0.1 eV lower, or one with no barrier, in 6, where barriers averaged 1.0 eV. Six slower ones hadn't ended, and neither search can find a mechanism that wasn't among its routes.", "On our structures, mostly of non-metals, VASP's single points repeated 133 of r²SCAN+rVV10's barriers to 0.008 eV on average (1% of their mean size), and 159 reaction energies to 0.012 eV (1%). A finer k-mesh moved such values by under 0.01 eV on average (under 1%), and by 0.17 eV at most.", "Energies are electronic ones, extrapolated to no smearing, with no zero-point, thermal or entropy terms and no spin–orbit coupling. They hold for this slab and coverage, and the slab's size wasn't varied for this case."], "doubts": ["Some of these results are doubtful; see the notes after them."], "reacting_bonds": {"site_and_mechanism": "the two groups join and leave", "bonds_to_form": ["Cl146–H145"], "bonds_to_break": ["Si15–H145"], "bonds_free_to_break_or_stay": ["Si11–Cl146"]}, "outcome": "No saddle was found. The atoms were dragged into the product's bonding, and fell out of it when they were let go. So as far as it was followed, the step needs only the rise to the products apart. The rest of the way to the gas wasn't calculated.", "values": [{"quantity": "rise with no saddle", "definition": "The energy of the products apart less that of the surface before the step. r²SCAN+rVV10 found no saddle on the way. The other methods didn't test for one.", "eV": {"r²SCAN+rVV10": 2.64, "HSE06-D3(BJ)": 2.54, "rev-vdW-DF2": 2.19, "RPBE": 1.83}, "agreement": "The slab's 3 methods with dispersion span 0.45 eV, or 17% of r²SCAN+rVV10's value.", "zero_point_term_to_add_eV": {"r²SCAN+rVV10": -0.09}}, {"quantity": "reaction energy", "definition": "The energy of the products apart less that of the surface before the step. It's negative where the step releases energy. The surface after is the lowest of 3 relaxed forms.", "eV": {"r²SCAN+rVV10": 2.64, "HSE06-D3(BJ)": 2.54, "rev-vdW-DF2": 2.19, "RPBE": 1.83}, "agreement": "The slab's 3 methods with dispersion agree on the sign, and span 0.45 eV, or 17% of r²SCAN+rVV10's value. RPBE, without dispersion, has the same sign as r²SCAN+rVV10.", "zero_point_term_to_add_eV": {"r²SCAN+rVV10": -0.09}}], "notes": ["HSE06-D3(BJ)'s values are less sure, since the program warned of the surface before the step and the surface after the step (dispersion reference change)."], "states": {"about": "All of these are r²SCAN+rVV10's, unless a key names another method. An atom's number is its place in the cell, and a bonded neighbour is any atom within about 1.3 times the sum of the covalent radii, which at a saddle can be a mere contact. Energies count from the surface before the step, with any arriving gas far away. Stiff vibrations are the harmonic ones above 1300 cm⁻¹, of the atoms around the reacting bonds alone. Bader's charges are left out where their basins were doubtful, and on a slab with covalent bonds between like atoms, where their signs can mislead. Löwdin's are on another scale, and are too positive by the electrons that their orbitals miss, as their mean shows. Atoms' moments are Hirshfeld's. A slab's gap and edges are those of the whole thin slab at its k-points, surface states and underside included, so they aren't the material's own. Those points omit Γ, so they can overstate even the slab's gap, and serve only to compare states. Where a molecule has no bound empty level, its LUMO is a state of its box. The dipole is the whole cell's, and is positive where its positive end is on top.", "in_order": [{"state": "the surface before the step", "is": "a minimum", "energy_eV": 0.0, "lengths_Å": {"Cl146–H145": 3.8, "Si15–H145": 1.49, "Si11–Cl146": 2.08}, "stiff_vibrations_per_cm": [2181], "bonded_neighbours_Å": {"Si11": "Cl146 2.08, Si27 2.32, Si23 2.33, Si12 2.39", "Si15": "H145 1.49, Si31 2.33, Si27 2.33, Si16 2.38", "H145": "Si15 1.49", "Cl146": "Si11 2.08"}, "loewdin_charges_e": {"Si11": 0.38, "Si15": 0.18, "H145": -0.03, "Cl146": -0.23, "mean of all atoms": 0.04}, "moments_muB": {"cell": 0.0, "Si16": -0.56, "Si12": 0.55}, "gap_eV": {"r²SCAN+rVV10": 0.85, "HSE06-D3(BJ)": 1.22}, "band_edges_from_the_vacuum_eV": {"r²SCAN+rVV10": {"highest_filled": -5.38, "lowest_empty": -4.53}, "HSE06-D3(BJ)": {"highest_filled": -5.55, "lowest_empty": -4.33}}, "dipole_e_Å": -0.28}, {"state": "the path's start", "is": "a minimum", "energy_eV": 0.09, "lengths_Å": {"Cl146–H145": 3.8, "Si15–H145": 1.49, "Si11–Cl146": 2.09}}, {"state": "the path's end", "is": "no minimum, but the point to which the atoms were dragged", "energy_eV": 2.48, "lengths_Å": {"Cl146–H145": 1.28, "Si15–H145": 3.45, "Si11–Cl146": 4.11}}, {"state": "the surface after the step", "is": "a minimum", "bonded_neighbours_Å": {"Si11": "Si27 2.30, Si23 2.30, Si12 2.34", "Si15": "Si16 2.34, Si27 2.37, Si31 2.37"}, "loewdin_charges_e": {"Si11": 0.26, "Si15": -0.12, "mean of all atoms": 0.04}, "gap_eV": {"r²SCAN+rVV10": 0.88, "HSE06-D3(BJ)": 1.29}, "band_edges_from_the_vacuum_eV": {"r²SCAN+rVV10": {"highest_filled": -5.46, "lowest_empty": -4.58}, "HSE06-D3(BJ)": {"highest_filled": -5.64, "lowest_empty": -4.36}}, "dipole_e_Å": -0.28}, {"state": "the leaving gas", "is": "a molecule of HCl", "lengths_Å": {"Cl146–H145": 1.28}, "stiff_vibrations_per_cm": [2975], "bonded_neighbours_Å": {"H145": "Cl146 1.28", "Cl146": "H145 1.28"}, "loewdin_charges_e": {"H145": 0.28, "Cl146": -0.19, "mean of all atoms": 0.05}, "homo_lumo_gap_eV": {"r²SCAN+rVV10": 7.77, "HSE06-D3(BJ)": 8.29}}]}, "structures": {"about": "Positions in Å of the reacting groups and the atoms that hold them, with the vacuum along +z. The slab is periodic in its plane, so two bonded atoms may be printed a cell apart. The minima and saddles are r²SCAN+rVV10's.", "the path's start": "Si11 8.21 7.44 15.19; Si12 10.61 7.41 15.52; Si15 8.10 11.18 15.17; Si16 10.42 11.15 14.70; Si23 7.57 5.54 13.99; Si27 7.52 9.29 13.95; Si31 7.51 13.04 13.90; H145 7.73 11.23 16.61; Cl146 7.24 7.49 17.05", "the surface after the step": "Si11 8.45 7.46 14.72; Si12 10.65 7.46 15.51; Si15 7.99 11.19 15.51; Si16 10.19 11.19 14.72; Si23 7.55 5.48 13.98; Si27 7.54 9.44 13.98; Si31 7.55 12.93 13.98"}, "notes_on_the_results": {"doubts": ["A further relaxation, which began with an unpaired electron on each lone dangling bond, lowered the surface before the step by 0.09 eV in r²SCAN+rVV10, and the values use that form. The way to it wasn't calculated, and any other state with two such bonds may be too high by about as much."]}, "run_times": ["relaxations with the learned potential PET-MAD and D3(BJ) (146 atoms): 73 s on 8 vCPUs (AMD EPYC).", "r²SCAN+rVV10 relaxation in our DFT code, with the learned potential PET-MAD choosing the steps, 8 runs (144 to 148 atoms): 82 to 211 s each on 16 vCPUs (AMD EPYC, Intel Xeon).", "r²SCAN+rVV10 single point in our DFT code, with a search for lower electronic states, 10 runs (144 to 146 atoms): 174 to 397 s each on 16 vCPUs (AMD EPYC, Intel Xeon).", "search for the step's paths with the learned potential PET-MAD and D3(BJ) (146 atoms): 705 s on 16 vCPUs (Intel Xeon).", "r²SCAN+rVV10 search for saddles and their ends in our DFT code, with the learned potential PET-MAD choosing the steps (146 atoms): 1,767 s on 16 vCPUs (AMD EPYC).", "r²SCAN+rVV10 relaxation of a molecule in our DFT code, with the learned potential PET-MAD choosing the steps (2 atoms): 26 s on 8 vCPUs (AMD EPYC).", "r²SCAN+rVV10 single point of a molecule in our DFT code, with a search for lower electronic states (2 atoms): 25 s on 8 vCPUs (AMD EPYC).", "rev-vdW-DF2 single point of a molecule in our DFT code, with a search for lower electronic states (2 atoms): 19 s on 8 vCPUs (AMD EPYC).", "RPBE single point of a molecule in our DFT code, with a search for lower electronic states (2 atoms): 11 s on 8 vCPUs (AMD EPYC).", "HSE06-D3(BJ) single point of a molecule in our DFT code, with a search for lower electronic states (2 atoms): 20 s on 8 vCPUs (AMD EPYC).", "rev-vdW-DF2 single point in our DFT code, with a search for lower electronic states, 2 runs (144 to 146 atoms): 91 to 184 s each on 16 vCPUs (AMD EPYC, Intel Xeon).", "RPBE single point in our DFT code, with a search for lower electronic states, 2 runs (144 to 146 atoms): 68 to 119 s each on 16 vCPUs (AMD EPYC).", "HSE06-D3(BJ) single point in our DFT code, with a search for lower electronic states (146 atoms): 690 s on 16 vCPUs (AMD EPYC).", "HSE06-D3(BJ) single point in our DFT code, with a search for lower electronic states (144 atoms): 23 s on one H200.", "r²SCAN+rVV10 force constants by finite differences in our DFT code, 2 runs (144 to 146 atoms): 705 to 1,746 s each on 16 vCPUs (AMD EPYC).", "r²SCAN+rVV10 force constants by finite differences in our DFT code (2 atoms): 38 s on 8 vCPUs (AMD EPYC)."]}